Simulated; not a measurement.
{"material": "amorphous Si₀.₆Ho₀.₄O₁.₈ on Si", "family": "amorphous insulators on silicon, germanium and other cubic channels", "design": {"channel": "Si", "host": "Si", "guest": "Ho", "share": 0.4, "nitrogen": 0}, "what": "one periodic stack of amorphous Si₀.₆Ho₀.₄O₁.₈ and Si(001), with two interfaces", "formula": "Ho18O97Si115", "method": "A stack is periodic, with two abrupt interfaces on Si(001), and has no native oxide, interlayer, hydrogen or fixed charge. The insulator has just enough extra anions to take the electrons of the faces' cut bonds. The insulator was melted and quenched between the faces by the learned potential PET-MAD, with every mass set to 25 u, under restraints that keep the channel whole, its back bonds free of anions, the anions apart and the film unpolarised. Then r²SCAN relaxed it for up to about eight steps at one k-point, with the channel's inner planes held, and lined up the two sides by the potentials at their atoms. The insulator's edges are medians over 6 cells of the glass alone, which PET-MAD quenched and r²SCAN relaxed. They are from PBE0 with 1/ε∞ of exact exchange, in one snapshot of PET-MAD's zero-point and 300 K vibrations. The channel's edges are HSE06's at r²SCAN's lattice, with the valence edge raised as spin–orbit coupling raises r²SCAN's. The code is our DFT code, but for the channel's lattice and spin–orbit shift and the glass's ε∞, which are VASP's.", "check_against_measurements": {"summary": "This method failed its check, against internal photoemission from one group on 12 channels and photoemission from seven groups on silicon. Between channels, a change in the insulator's conduction edge over the channel's valence edge was 0.68 eV off (root mean square), where 0.5 was allowed and predicting no change gives 0.70. A change of insulator was 0.69 eV off for electrons, against 0.64, and 0.87 for holes, against 0.92. Without silica, both were about twice as far off as predicting no change. Against internal photoemission, the conduction edges of insulators other than silica lay 0.5 eV too low on silicon, on average, and 0.5 eV too high on germanium. Barriers for holes were 0.7 eV too high on average, and Al₂O₃'s and HfO₂'s on silicon 0.9 to 2.3 eV too high. Nine of the alloy channels weren't compared, SiGe among them. The channel's gap, which the barrier for electrons subtracts, is unchecked, as are the density, the permittivity and the bonds.", "properties": {}}, "known_limit": "Where our DFT code holds a lanthanide's 4f shell in the core, it uses pslibrary's PAW files with an added f projector. That projector was set by agreement with VASP, so a repeat in VASP isn't wholly independent.", "caveats": ["The potential feels no long-range field, and it sets where the ions near the interface end up, and so the interface's dipole. Melting eight pairs again in r²SCAN moved their mean barriers by up to 0.7 eV, and the standard errors leave that out.", "A stack has a gap if r²SCAN gives it over 0.3 eV at its one k-point. The others are averaged in, and the mean is unsound if they are the majority.", "The learned potential treated Ho as Y. DFT has Ho with its 4f shell in the core, so the edges leave out any 4f levels.", "By our own rule, a cell is partly crystallised if its cations' strongest Bragg peak is over half a perfect crystal's. Glassy ones have 0.15 to 0.4 of it, and some lie between.", "The hybrid's gaps of these glasses can miss those of real films by about 2 eV either way. Silica's is 9.9 eV against a measured 8.9 (Afanas'ev and Stesmans, 2000)."], "against_photoemission": "This very pair wasn't compared. In the check's Si₀.₆Hf₀.₄O₂ on Si, the insulator's conduction edge over the channel's valence edge is 0.28 eV above one group's measured value, and the barrier for holes is 1.22 eV above one group's measured value. In the check's SiO₂ on Si, the insulator's conduction edge over the channel's valence edge is 0.11 eV below the median of 3 series of measurements (whose values span 0.2 eV), and the barrier for holes is 1.13 eV above the median of 5 series of measurements (whose values span 0.5 eV). This design may miss by another amount.", "this_stack": {"electron_barrier_ev": 1.933, "hole_barrier_ev": 4.664, "r2scan_gap_at_one_k_point_ev": 1.192}, "mean_of_all_stacks": {"electron_barrier_ev": 2.069, "hole_barrier_ev": 4.528, "percent_with_a_gap": 100.0}, "partly_crystallised": false, "strongest_bragg_peak_of_the_cations": 0.167, "mean_atom_of_the_channel_faces": {"bonds_to_insulator_anions": 2.062, "bonds_to_insulator_cations": 0.0, "bonds_along_the_face": 0.0, "share_with_under_four_bonds": 0.0}, "largest_force_left_ev_angstrom": 0.079, "quench_ps": 13.8, "structure_from_learned_potential": {"lattice_angstrom": [[10.88, 0.0, 0.0], [0.0, 10.88, 0.0], [0.0, 0.0, 31.967]], "sites_fractional": [["Si", 0.0283, 0.0285, 0.4305], ["Si", 0.2394, 0.2315, 0.4239], ["Si", 0.971, 0.4823, 0.4189], ["Si", 0.2563, 0.7712, 0.4309], ["Si", 0.4625, 0.9794, 0.4292], ["Si", 0.7643, 0.2814, 0.4281], ["Si", 0.5285, 0.5244, 0.4209], ["Si", 0.7294, 0.7382, 0.421], ["Si", 0.1239, 0.3719, 0.383], ["Si", 0.3683, 0.1162, 0.3809], ["Si", 0.1211, 0.8782, 0.3859], ["Si", 0.3663, 0.6269, 0.3869], ["Si", 0.6246, 0.3737, 0.3811], ["Si", 0.8722, 0.1263, 0.3891], ["Si", 0.6138, 0.882, 0.3846], ["Si", 0.8673, 0.6268, 0.3786], ["Si", 0.9963, 0.2465, 0.3416], ["Si", 0.2446, 0.9947, 0.3394], ["Si", 0.0008, 0.7524, 0.3409], ["Si", 0.2488, 0.5, 0.3418], ["Si", 0.4969, 0.2455, 0.3408], ["Si", 0.7484, 0.0023, 0.3433], ["Si", 0.4954, 0.75, 0.3418], ["Si", 0.7473, 0.4976, 0.3379], ["Si", 0.125, 0.125, 0.2978], ["Si", 0.375, 0.375, 0.2978], ["Si", 0.125, 0.625, 0.2978], ["Si", 0.375, 0.875, 0.2978], ["Si", 0.625, 0.125, 0.2978], ["Si", 0.875, 0.375, 0.2978], ["Si", 0.625, 0.625, 0.2978], ["Si", 0.875, 0.875, 0.2978], ["Si", 0.0, 0.0, 0.2553], ["Si", 0.25, 0.25, 0.2553], ["Si", 0.0, 0.5, 0.2553], ["Si", 0.25, 0.75, 0.2553], ["Si", 0.5, 0.0, 0.2553], ["Si", 0.75, 0.25, 0.2553], ["Si", 0.5, 0.5, 0.2553], ["Si", 0.75, 0.75, 0.2553], ["Si", 0.125, 0.375, 0.2127], ["Si", 0.375, 0.125, 0.2127], ["Si", 0.125, 0.875, 0.2127], ["Si", 0.375, 0.625, 0.2127], ["Si", 0.625, 0.375, 0.2127], ["Si", 0.875, 0.125, 0.2127], ["Si", 0.625, 0.875, 0.2127], ["Si", 0.875, 0.625, 0.2127], ["Si", 0.0, 0.25, 0.1702], ["Si", 0.25, 0.0, 0.1702], ["Si", 0.0, 0.75, 0.1702], ["Si", 0.25, 0.5, 0.1702], ["Si", 0.5, 0.25, 0.1702], ["Si", 0.75, 0.0, 0.1702], ["Si", 0.5, 0.75, 0.1702], ["Si", 0.75, 0.5, 0.1702], ["Si", 0.125, 0.125, 0.1276], ["Si", 0.375, 0.375, 0.1276], ["Si", 0.125, 0.625, 0.1276], ["Si", 0.375, 0.875, 0.1276], ["Si", 0.625, 0.125, 0.1276], ["Si", 0.875, 0.375, 0.1276], ["Si", 0.625, 0.625, 0.1276], ["Si", 0.875, 0.875, 0.1276], ["Si", 0.996, 0.0027, 0.0853], ["Si", 0.2506, 0.2527, 0.0847], ["Si", 0.9948, 0.5047, 0.0851], ["Si", 0.2585, 0.7419, 0.0868], ["Si", 0.5019, 0.0028, 0.0844], ["Si", 0.7511, 0.2493, 0.0827], ["Si", 0.505, 0.4957, 0.0825], ["Si", 0.7519, 0.7476, 0.0839], ["Si", 0.1232, 0.3797, 0.0442], ["Si", 0.3797, 0.1354, 0.0416], ["Si", 0.1279, 0.871, 0.0504], ["Si", 0.38, 0.6207, 0.0395], ["Si", 0.6406, 0.384, 0.038], ["Si", 0.8731, 0.1181, 0.038], ["Si", 0.6336, 0.8789, 0.042], ["Si", 0.8688, 0.621, 0.0391], ["Si", 0.9891, 0.2669, 0.0027], ["Si", 0.2687, 0.9772, 0.0098], ["Si", 0.0212, 0.7402, 0.0052], ["Si", 0.2197, 0.5234, 0.0002], ["Si", 0.5318, 0.2352, 0.9988], ["Si", 0.7273, 0.0128, 0.9915], ["Si", 0.4858, 0.7797, 0.0028], ["Si", 0.8007, 0.4821, 0.9792], ["O", 0.9213, 0.6717, 0.6785], ["Ho", 0.4521, 0.1196, 0.7592], ["O", 0.0587, 0.0154, 0.8296], ["O", 0.0047, 0.8259, 0.965], ["Ho", 0.9645, 0.8486, 0.6348], ["O", 0.9923, 0.4534, 0.8941], ["Ho", 0.8243, 0.348, 0.8744], ["O", 0.0995, 0.0823, 0.5431], ["O", 0.5167, 0.3044, 0.7892], ["Si", 0.9329, 0.552, 0.6495], ["O", 0.0686, 0.2097, 0.9636], ["Si", 0.5029, 0.9813, 0.6671], ["O", 0.7145, 0.3161, 0.6512], ["O", 0.3471, 0.5931, 0.7578], ["O", 0.4233, 0.6212, 0.5249], ["O", 0.7009, 0.2569, 0.4754], ["Ho", 0.3231, 0.2759, 0.6634], ["O", 0.3029, 0.2452, 0.5453], ["O", 0.9592, 0.4548, 0.7603], ["Si", 0.283, 0.5298, 0.7182], ["O", 0.5983, 0.3658, 0.8746], ["Si", 0.0896, 0.3787, 0.7653], ["O", 0.1215, 0.6333, 0.9904], ["O", 0.6547, 0.1657, 0.5489], ["O", 0.7973, 0.3635, 0.5464], ["Ho", 0.6613, 0.6636, 0.8371], ["Ho", 0.4685, 0.2224, 0.5026], ["Si", 0.088, 0.6324, 0.496], ["O", 0.2775, 0.1745, 0.7225], ["Si", 0.1419, 0.122, 0.7336], ["O", 0.7656, 0.8074, 0.6209], ["O", 0.3147, 0.7069, 0.9297], ["Si", 0.3333, 0.5586, 0.9185], ["Si", 0.4429, 0.7876, 0.9142], ["O", 0.1495, 0.907, 0.6303], ["Ho", 0.3522, 0.6833, 0.8206], ["O", 0.3086, 0.0651, 0.8155], ["Si", 0.9701, 0.0334, 0.5237], ["O", 0.509, 0.4093, 0.5433], ["O", 0.6008, 0.0875, 0.6448], ["O", 0.4741, 0.5129, 0.9264], ["Ho", 0.5384, 0.461, 0.7464], ["O", 0.0225, 0.5571, 0.4588], ["O", 0.785, 0.3652, 0.8103], ["O", 0.3793, 0.3124, 0.8563], ["O", 0.2325, 0.6216, 0.6815], ["O", 0.0636, 0.5739, 0.6229], ["Si", 0.1734, 0.1965, 0.565], ["O", 0.34, 0.9407, 0.5784], ["O", 0.8379, 0.0537, 0.87], ["Si", 0.262, 0.9927, 0.6167], ["Si", 0.496, 0.3744, 0.8344], ["Ho", 0.655, 0.4527, 0.5919], ["O", 0.7026, 0.4214, 0.9413], ["O", 0.5134, 0.5176, 0.8174], ["O", 0.1525, 0.4062, 0.8085], ["O", 0.5166, 0.7954, 0.8041], ["O", 0.6576, 0.7026, 0.6897], ["Si", 0.7613, 0.2362, 0.5228], ["Ho", 0.7144, 0.9998, 0.5876], ["O", 0.064, 0.097, 0.6909], ["Si", 0.8156, 0.4503, 0.7717], ["O", 0.848, 0.1871, 0.7011], ["Si", 0.8173, 0.3268, 0.6891], ["O", 0.1837, 0.7287, 0.4746], ["O", 0.327, 0.2827, 0.46], ["O", 0.5665, 0.0398, 0.8078], ["O", 0.2522, 0.4301, 0.6268], ["Ho", 0.129, 0.8242, 0.9145], ["O", 0.2787, 0.5439, 0.8723], ["O", 0.489, 0.7023, 0.8763], ["O", 0.9256, 0.4172, 0.6733], ["O", 0.1574, 0.9925, 0.7586], ["O", 0.8935, 0.9347, 0.5526], ["O", 0.6232, 0.8611, 0.5517], ["Si", 0.7125, 0.0045, 0.8939], ["O", 0.6104, 0.1087, 0.8934], ["O", 0.6229, 0.1203, 0.9887], ["O", 0.3942, 0.4455, 0.6994], ["O", 0.5351, 0.7695, 0.9541], ["O", 0.5385, 0.8592, 0.6391], ["O", 0.9921, 0.9762, 0.4772], ["O", 0.4979, 0.3071, 0.6246], ["Si", 0.1909, 0.9734, 0.8085], ["O", 0.2396, 0.1807, 0.9057], ["Ho", 0.7818, 0.7568, 0.5269], ["O", 0.2161, 0.1406, 0.6115], ["O", 0.5009, 0.0556, 0.4699], ["Si", 0.6177, 0.9039, 0.8127], ["O", 0.0512, 0.0261, 0.9082], ["O", 0.153, 0.5267, 0.5242], ["O", 0.737, 0.8434, 0.7894], ["O", 0.9754, 0.6697, 0.5277], ["O", 0.8837, 0.1545, 0.5181], ["O", 0.8651, 0.5863, 0.9485], ["O", 0.8939, 0.3639, 0.9809], ["Ho", 0.7985, 0.7647, 0.7305], ["O", 0.6677, 0.5817, 0.5286], ["Si", 0.6437, 0.7429, 0.6416], ["O", 0.2084, 0.0061, 0.9633], ["O", 0.5214, 0.978, 0.7158], ["Si", 0.2153, 0.5741, 0.6337], ["O", 0.8413, 0.5357, 0.6094], ["O", 0.7446, 0.5834, 0.7724], ["O", 0.5132, 0.4637, 0.4681], ["O", 0.1719, 0.432, 0.7263], ["Si", 0.5635, 0.3954, 0.9246], ["O", 0.2201, 0.8364, 0.8259], ["O", 0.2529, 0.476, 0.9517], ["Ho", 0.4171, 0.1036, 0.8747], ["O", 0.8719, 0.3829, 0.4388], ["O", 0.0878, 0.3161, 0.5702], ["O", 0.7499, 0.9684, 0.9426], ["O", 0.7891, 0.7893, 0.4632], ["O", 0.5821, 0.6389, 0.6119], ["O", 0.3642, 0.87, 0.4439], ["O", 0.4958, 0.2872, 0.9511], ["Si", 0.9232, 0.5855, 0.9007], ["Si", 0.9829, 0.0834, 0.8658], ["Ho", 0.3062, 0.4573, 0.5579], ["Si", 0.9191, 0.0664, 0.6819], ["O", 0.3649, 0.027, 0.6546], ["O", 0.6657, 0.8863, 0.8642], ["O", 0.0068, 0.6995, 0.8885], ["O", 0.5262, 0.2432, 0.703], ["Si", 0.5359, 0.5317, 0.5129], ["O", 0.6257, 0.6334, 0.4331], ["O", 0.8017, 0.5657, 0.8704], ["O", 0.0676, 0.2316, 0.758], ["O", 0.3733, 0.8777, 0.9973], ["O", 0.1322, 0.1344, 0.4404], ["O", 0.745, 0.392, 0.7284], ["O", 0.8893, 0.0459, 0.6327], ["O", 0.8902, 0.9286, 0.7003], ["O", 0.2913, 0.6435, 0.5982], ["Ho", 0.9725, 0.4681, 0.5574], ["Si", 0.145, 0.1139, 0.9361], ["Ho", 0.1701, 0.3604, 0.8718], ["O", 0.389, 0.919, 0.9019], ["Si", 0.5851, 0.2357, 0.6569], ["Ho", 0.4459, 0.7754, 0.5711], ["O", 0.995, 0.2299, 0.8659]]}, "structure_after_r2scan": {"lattice_angstrom": [[10.88, 0.0, 0.0], [0.0, 10.88, 0.0], [0.0, 0.0, 31.967]], "sites_fractional": [["Si", 0.0309, 0.0317, 0.4288], ["Si", 0.2385, 0.2346, 0.422], ["Si", 0.973, 0.485, 0.4183], ["Si", 0.2593, 0.7756, 0.4312], ["Si", 0.4635, 0.9842, 0.428], ["Si", 0.7685, 0.2857, 0.4284], ["Si", 0.5292, 0.5239, 0.4219], ["Si", 0.7276, 0.738, 0.4217], ["Si", 0.1228, 0.3744, 0.3822], ["Si", 0.3678, 0.1181, 0.3802], ["Si", 0.1223, 0.8786, 0.3858], ["Si", 0.3666, 0.6271, 0.3881], ["Si", 0.6254, 0.3744, 0.3816], ["Si", 0.8725, 0.1282, 0.3891], ["Si", 0.6143, 0.8827, 0.3852], ["Si", 0.8663, 0.6285, 0.3793], ["Si", 0.9965, 0.2472, 0.3411], ["Si", 0.2451, 0.9948, 0.3389], ["Si", 0.0008, 0.7522, 0.3409], ["Si", 0.2497, 0.5015, 0.3415], ["Si", 0.4978, 0.2461, 0.3405], ["Si", 0.7485, 0.0023, 0.3431], ["Si", 0.4958, 0.7499, 0.3421], ["Si", 0.7481, 0.4984, 0.338], ["Si", 0.125, 0.125, 0.2978], ["Si", 0.375, 0.375, 0.2978], ["Si", 0.125, 0.625, 0.2978], ["Si", 0.375, 0.875, 0.2978], ["Si", 0.625, 0.125, 0.2978], ["Si", 0.875, 0.375, 0.2978], ["Si", 0.625, 0.625, 0.2978], ["Si", 0.875, 0.875, 0.2978], ["Si", 0.0, 0.0, 0.2553], ["Si", 0.25, 0.25, 0.2553], ["Si", 0.0, 0.5, 0.2553], ["Si", 0.25, 0.75, 0.2553], ["Si", 0.5, 0.0, 0.2553], ["Si", 0.75, 0.25, 0.2553], ["Si", 0.5, 0.5, 0.2553], ["Si", 0.75, 0.75, 0.2553], ["Si", 0.125, 0.375, 0.2127], ["Si", 0.375, 0.125, 0.2127], ["Si", 0.125, 0.875, 0.2127], ["Si", 0.375, 0.625, 0.2127], ["Si", 0.625, 0.375, 0.2127], ["Si", 0.875, 0.125, 0.2127], ["Si", 0.625, 0.875, 0.2127], ["Si", 0.875, 0.625, 0.2127], ["Si", 0.0, 0.25, 0.1702], ["Si", 0.25, 0.0, 0.1702], ["Si", 0.0, 0.75, 0.1702], ["Si", 0.25, 0.5, 0.1702], ["Si", 0.5, 0.25, 0.1702], ["Si", 0.75, 0.0, 0.1702], ["Si", 0.5, 0.75, 0.1702], ["Si", 0.75, 0.5, 0.1702], ["Si", 0.125, 0.125, 0.1276], ["Si", 0.375, 0.375, 0.1276], ["Si", 0.125, 0.625, 0.1276], ["Si", 0.375, 0.875, 0.1276], ["Si", 0.625, 0.125, 0.1276], ["Si", 0.875, 0.375, 0.1276], ["Si", 0.625, 0.625, 0.1276], ["Si", 0.875, 0.875, 0.1276], ["Si", 0.9971, 0.0015, 0.086], ["Si", 0.2509, 0.2535, 0.0844], ["Si", 0.9967, 0.502, 0.0857], ["Si", 0.2606, 0.7401, 0.0874], ["Si", 0.5031, 0.0014, 0.0843], ["Si", 0.7533, 0.2468, 0.0824], ["Si", 0.5062, 0.4941, 0.0822], ["Si", 0.7524, 0.7459, 0.0841], ["Si", 0.1235, 0.3809, 0.0428], ["Si", 0.3801, 0.1342, 0.0416], ["Si", 0.1293, 0.8695, 0.0523], ["Si", 0.3801, 0.6195, 0.0389], ["Si", 0.6406, 0.3799, 0.0372], ["Si", 0.8763, 0.114, 0.0375], ["Si", 0.6339, 0.8763, 0.0414], ["Si", 0.8689, 0.6153, 0.0406], ["Si", 0.9905, 0.2636, 0.002], ["Si", 0.2683, 0.9759, 0.0117], ["Si", 0.0154, 0.74, 0.01], ["Si", 0.216, 0.5306, 0.9993], ["Si", 0.5336, 0.2295, 0.9995], ["Si", 0.7286, 0.0089, 0.9912], ["Si", 0.4835, 0.7799, 0.0024], ["Si", 0.797, 0.4753, 0.983], ["O", 0.9329, 0.6755, 0.6785], ["Ho", 0.4472, 0.1131, 0.76], ["O", 0.0605, 0.0028, 0.8296], ["O", 0.9806, 0.8288, 0.9716], ["Ho", 0.9676, 0.8523, 0.6391], ["O", 0.9961, 0.448, 0.8948], ["Ho", 0.8273, 0.3478, 0.8764], ["O", 0.1057, 0.0813, 0.5403], ["O", 0.5152, 0.2897, 0.792], ["Si", 0.9419, 0.5525, 0.6509], ["O", 0.0672, 0.2103, 0.9612], ["Si", 0.5079, 0.9811, 0.6671], ["O", 0.719, 0.3219, 0.6537], ["O", 0.3633, 0.582, 0.7569], ["O", 0.4303, 0.6194, 0.525], ["O", 0.7048, 0.2615, 0.4763], ["Ho", 0.3281, 0.2642, 0.6597], ["O", 0.3107, 0.2449, 0.5424], ["O", 0.9617, 0.4582, 0.7661], ["Si", 0.2896, 0.5228, 0.7183], ["O", 0.6008, 0.3585, 0.8762], ["Si", 0.0917, 0.3823, 0.7677], ["O", 0.1233, 0.6473, 0.9872], ["O", 0.6702, 0.1652, 0.5504], ["O", 0.8055, 0.3663, 0.5475], ["Ho", 0.6537, 0.6463, 0.8421], ["Ho", 0.4725, 0.2346, 0.4973], ["Si", 0.0927, 0.6334, 0.4952], ["O", 0.2795, 0.1766, 0.7209], ["Si", 0.1414, 0.1298, 0.7316], ["O", 0.7747, 0.8091, 0.6202], ["O", 0.3116, 0.7025, 0.9298], ["Si", 0.3327, 0.5554, 0.9176], ["Si", 0.4352, 0.7859, 0.9139], ["O", 0.1533, 0.909, 0.6316], ["Ho", 0.3556, 0.6772, 0.8187], ["O", 0.2999, 0.068, 0.8124], ["Si", 0.9735, 0.0377, 0.521], ["O", 0.5169, 0.41, 0.545], ["O", 0.6109, 0.0862, 0.6476], ["O", 0.4736, 0.509, 0.9258], ["Ho", 0.5347, 0.4384, 0.7475], ["O", 0.034, 0.5615, 0.4563], ["O", 0.7772, 0.3751, 0.8132], ["O", 0.3807, 0.3042, 0.8589], ["O", 0.2498, 0.6149, 0.6803], ["O", 0.0734, 0.5637, 0.624], ["Si", 0.1807, 0.1955, 0.5617], ["O", 0.3433, 0.928, 0.5785], ["O", 0.8397, 0.0397, 0.8697], ["Si", 0.2668, 0.9892, 0.6154], ["Si", 0.4974, 0.364, 0.8367], ["Ho", 0.6642, 0.4527, 0.5925], ["O", 0.7024, 0.4197, 0.9417], ["O", 0.5146, 0.5053, 0.8187], ["O", 0.1596, 0.398, 0.8106], ["O", 0.5353, 0.7719, 0.8026], ["O", 0.6722, 0.7122, 0.6904], ["Si", 0.7699, 0.2393, 0.523], ["Ho", 0.7204, 1.0, 0.5874], ["O", 0.0641, 0.1103, 0.6884], ["Si", 0.8174, 0.4604, 0.7755], ["O", 0.8469, 0.1906, 0.703], ["Si", 0.8204, 0.3326, 0.6923], ["O", 0.1886, 0.7331, 0.4755], ["O", 0.3272, 0.2893, 0.4577], ["O", 0.5398, 0.0198, 0.8114], ["O", 0.2626, 0.4225, 0.6251], ["Ho", 0.1198, 0.8159, 0.9279], ["O", 0.2802, 0.5375, 0.8713], ["O", 0.481, 0.7004, 0.8758], ["O", 0.9307, 0.421, 0.6767], ["O", 0.1474, 0.9985, 0.7554], ["O", 0.892, 0.9432, 0.5501], ["O", 0.6286, 0.8588, 0.5529], ["Si", 0.7132, 0.9922, 0.8931], ["O", 0.6079, 0.0932, 0.8913], ["O", 0.6265, 0.1181, 0.9867], ["O", 0.3905, 0.4249, 0.7009], ["O", 0.5305, 0.7703, 0.953], ["O", 0.5456, 0.8594, 0.6392], ["O", 0.9932, 0.9767, 0.4752], ["O", 0.5046, 0.2992, 0.6268], ["Si", 0.1885, 0.97, 0.8041], ["O", 0.2392, 0.1703, 0.9047], ["Ho", 0.7877, 0.7592, 0.527], ["O", 0.2234, 0.1371, 0.608], ["O", 0.5046, 0.0648, 0.4679], ["Si", 0.6182, 0.8952, 0.8115], ["O", 0.0515, 0.0166, 0.9087], ["O", 0.1574, 0.5279, 0.5239], ["O", 0.7371, 0.8796, 0.7822], ["O", 0.9775, 0.6661, 0.527], ["O", 0.8952, 0.164, 0.5148], ["O", 0.8692, 0.5764, 0.9515], ["O", 0.8891, 0.3544, 0.981], ["Ho", 0.8056, 0.7699, 0.7337], ["O", 0.6746, 0.5827, 0.5301], ["Si", 0.654, 0.7455, 0.6421], ["O", 0.2002, 0.0033, 0.966], ["O", 0.5143, 0.9766, 0.7161], ["Si", 0.226, 0.5662, 0.6331], ["O", 0.8499, 0.5342, 0.611], ["O", 0.757, 0.5974, 0.777], ["O", 0.5183, 0.459, 0.4695], ["O", 0.1671, 0.4454, 0.7291], ["Si", 0.5637, 0.3913, 0.926], ["O", 0.2316, 0.8306, 0.8125], ["O", 0.2496, 0.4768, 0.9513], ["Ho", 0.416, 0.0921, 0.8713], ["O", 0.8754, 0.3874, 0.4402], ["O", 0.097, 0.3163, 0.5678], ["O", 0.7491, 0.9605, 0.9422], ["O", 0.787, 0.7896, 0.4641], ["O", 0.5921, 0.6377, 0.6138], ["O", 0.3665, 0.8751, 0.4442], ["O", 0.4949, 0.2842, 0.9523], ["Si", 0.9273, 0.5799, 0.9042], ["Si", 0.984, 0.0725, 0.8656], ["Ho", 0.3112, 0.4556, 0.556], ["Si", 0.9196, 0.0726, 0.6822], ["O", 0.3729, 0.0308, 0.6519], ["O", 0.672, 0.8722, 0.8621], ["O", 0.0128, 0.6948, 0.8939], ["O", 0.5403, 0.242, 0.7068], ["Si", 0.5441, 0.5307, 0.5138], ["O", 0.6249, 0.6331, 0.4355], ["O", 0.8066, 0.5631, 0.8734], ["O", 0.0682, 0.2377, 0.7568], ["O", 0.3695, 0.8763, 0.9959], ["O", 0.1336, 0.1375, 0.4404], ["O", 0.749, 0.4014, 0.7313], ["O", 0.8871, 0.0475, 0.6335], ["O", 0.8997, 0.933, 0.701], ["O", 0.2994, 0.6361, 0.5971], ["Ho", 0.9805, 0.4699, 0.5586], ["Si", 0.1435, 0.1084, 0.9359], ["Ho", 0.1722, 0.3527, 0.8738], ["O", 0.3802, 0.9156, 0.9005], ["Si", 0.594, 0.2341, 0.6599], ["Ho", 0.4557, 0.7695, 0.5717], ["O", 0.9932, 0.2204, 0.8659]]}, "definitions": "The barrier for holes is the channel's valence edge less the insulator's, and that for electrons is the insulator's conduction edge less the channel's. By our own rule, the glass's valence edge passes over one filled level for every 20 anions, which in oxides usually puts it 0.2 to 0.7 eV under the highest, and with nitrogen can put it further. Its conduction edge passes over up to as many empty levels that are spread over fewer than ten atoms.", "run_times": ["r²SCAN and HSE06 on the channel's crystal in our DFT code (8 atoms): 26 s on 16 vCPUs (Intel Xeon).", "melt, quench and vibrations of the glass with PET-MAD, 6 runs (112 atoms): 2,403 to 2,603 s each on 4 vCPUs (AMD EPYC).", "r²SCAN relaxation of the glass in our DFT code, 6 runs (112 atoms): 119 to 552 s each on 16 vCPUs (AMD EPYC, Intel Xeon).", "levels of the glass in our DFT code, once with HSE06 and twice with dielectric-dependent PBE0, 6 runs (112 atoms): 223 to 451 s each on 16 vCPUs (AMD EPYC, Intel Xeon).", "melt and quench of the insulator on the channel with PET-MAD, 10 runs (230 atoms): 1,124 to 1,231 s each on 16 vCPUs (AMD EPYC).", "r²SCAN relaxation of the stack in our DFT code, 10 runs (230 atoms): 161 to 408 s each on 16 vCPUs (AMD EPYC, Intel Xeon)."]}